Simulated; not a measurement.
{"formula": "NbV4W3", "space_group": "Pmmm", "property": "optical response and colour of a metal", "method": {"name": "r²SCAN", "program": "dft", "known_error": "In our tests on 21 metals, its reflectance near 633 nm missed the measured one by 4 percentage points in the median, but by 19 to 28 in copper, TiN and AuAl₂, and in an earlier test by 38 in VN."}, "notes": ["The spectrum is that of independent particles, without local fields or spin–orbit coupling. The free electrons' damping isn't calculated, but taken as 0.1 eV. The transitions between bands are smeared by 0.1 eV, and their lifetimes, which would smooth peaks and dips, are left out.", "A reflectance is a flat surface's at normal incidence, and the colour is that of its mirror reflection in daylight. They and ε are means over polarisations. The film is free-standing and has that mean ε, and the sunlight is AM1.5G. The sphere is far smaller than the wavelength, and a value for a range is a mean over photon energy.", "The lowest plasmon is taken as the first energy at which ε₁ rises through zero with an ε₂ under 2, or under 5 if that zero is sharp. The strongest peak of energy loss can lie far higher. Over 8 eV ε₁ often grazes zero, so the plasmon can be many eV wide, and another zero could have counted. Its energy hasn't been tested against measurement."], "values": {"unscreened_plasma_energy_of_free_electrons_eV": 6.78, "least_unscreened_plasma_energy_over_polarisations_eV": 6.03, "polarisation_of_plasmon_and_onset": "along a", "lowest_plasmon_eV": 11.99, "interband_onset_eV": null, "reflectance_percent": {"450 nm": 55, "550 nm": 57, "633 nm": 56, "650 nm": 55}, "permittivity_at_633_nm": {"ε1": 2.7, "ε2": 25}, "interband_ε2": {"0.5 eV": 58, "0.75 eV": 25, "1 eV": 22, "1.25 eV": 22, "1.5 eV": 22, "2 eV": 25, "3 eV": 21, "5 eV": 21}, "colour_CIELAB": {"L*": 80, "a*": -1, "b*": 1, "C*": 1}, "sunlight_absorbed_by_an_opaque_piece_percent": 35, "daylight_through_a_10_nm_film_percent": 17, "width_of_hyperbolic_range_eV": 0.0, "absorption_of_a_small_sphere_in_water_um2_per_um3": {"400 to 700 nm": 11, "700 to 1350 nm": 5.0}, "mean_interband_ε2_from_800_to_2500_nm": 26}, "structure": {"cell": {"a": 3.081, "b": 4.36, "c": 8.763}, "sites": [["Nb", "1a", 0, 0, 0], ["V", "1f", 0.5, 0.5, 0], ["V", "1h", 0.5, 0.5, 0.5], ["V", "2s", 0.5, 0, 0.2574], ["W", "1c", 0, 0, 0.5], ["W", "2r", 0, 0.5, 0.2518]], "relaxed_in": "r²SCAN", "starting_structure": "a calculated one from the Alexandria database"}, "ground_state": {"method": "r²SCAN", "program": "dft", "energy_above_hull_meV_per_atom": 51, "magnetic_order": "none"}, "notes_on_the_results": {"notes": ["The free electrons' plasma energy is 6.78 eV (7.5 along a, 6.7 along b and 6.0 along c). The plasmon is given for light polarised along a, where the crystal conducts best. That polarisation's ε₁ first rises through zero at 1.77 eV, but with an ε₂ of 22 that is too damped to count as a plasmon. The lowest zero that is sharp, or has little loss, is the plasmon at 11.99 eV.", "Up to 8 eV, the mean ε₂ of the transitions between bands has a local peak of 25 at 4.8 eV. For light polarised along a, the ε₂ of the transitions between bands is already over 1 at 0.3 eV, the lowest energy that is looked at, so no onset is given. A clear window, in which it stays under 1 just above the plasmon, is looked for only where the plasmon lies under 5 eV.", "Between 0.5 and 5 eV, a small sphere of it in water absorbs with its most prominent peak at 4.40 eV, where its cross-section for each volume is 31 μm² per μm³ and ε is −2.3 + 15i for the polarisation that absorbs most. The sphere's plasmon needs ε₁ near −3.5 and a small ε₂.", "From 3.41 eV to 3.48 eV, ε₁ is negative for one polarisation and positive for another, and that is the widest of several such stretches. But to count as hyperbolic it has to be larger in size than ε₂ in both, and no such range is 0.05 eV wide. Within that stretch it comes nearest at 3.45 eV, where ε is 0.38 + 22i along a, 0.37 + 22i along b and −0.45 + 22i along c."]}, "run_times": {"this_property": ["r²SCAN single point with independent-particle optics (8 atoms, 512 k-points, 133 bands, k·p interpolation between the k-points): 2.3 min on 4 vCPUs (AMD EPYC)."]}}